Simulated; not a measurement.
{"material": "amorphous H₅₀Si₅₀ at 1.691 g/cm³", "family": "covalent amorphous films", "design": {"base": "Si", "second": "H", "second_percent": 50, "third": null, "third_percent": 0, "fourth": null, "fourth_percent": 0, "packing": 84}, "nominal_atomic_percent": {"H": 50.0, "Si": 50.0}, "method": "One cell of this glass, which learned potentials quenched from the melt and DFT then relaxed. One cell's values scatter about the glass's. Springs hindered gas molecules from forming while it was hot, and where there is Si they also hinder any O from bonding to C or H. The density is an input. So fast a quench leaves far more dangling bonds than a real film has, and the composition may really crystallise or unmix. VASP then calculated the cells in r²SCAN+rVV10 at one k-point, without spin. A cell counts as relaxed if no force is over 0.15 eV/Å. A learned potential proposes how the ions follow a strain or a field, and directions in which it slides are pinned. That can leave one cell's modulus a fifth too high. The moduli are Voigt's averages, an upper bound. Neighbours are counted within 0.4 Å of the sum of their covalent radii but not across four-membered rings, and their means are over the atoms other than hydrogen. The mean bond length averages each kind of bond's median, and leaves out bonds to hydrogen. The formation energy is from the elements' crystals and molecules, whose runs had their own cutoff and k-meshes, with no correction. The electrons' responses are plain r²SCAN's. The spectrum is of independent electrons on a finer mesh, with the empty bands raised by HSE06's shift. The index is at 633 nm, from ε∞ in a finite field, with that spectrum's dispersion. A defect's absorption can pull a cell's index below √ε∞.", "check_against_measurements": {"summary": "Against measurements on deposited films, at their measured densities, this method's mean error, and its root-mean-square error in a change, were: Young's modulus 15% high and 31% (9 cases, and 4 with no value); index 31% high and 76% (10 cases, and 7 with no value); dielectric constant κ 4% low and 23% (13 cases, and 1 with no value). Over amorphous materials of all sorts, they were 1% high and 2% for 50 bond lengths, and 1% high and 13% for 53 coordination numbers. The index did no better than predicting no change. No formation energy or thermal conductivity was compared.", "properties": {"Young's modulus": {"bar": "missed, with an error in a change of 31%, against a bar of 22% and 143% for predicting no change", "least_change_taken_as_resolved": "37%"}, "dielectric constant κ": {"bar": "missed, with an error in a change of 23%, against a bar of 15% and 40% for predicting no change", "least_change_taken_as_resolved": "27%"}, "mean bond length": {"bar": "missed, with an error in a change of 2.7% among films, against a bar of 2% and 22% for predicting no change", "least_change_taken_as_resolved": "4%"}, "mean coordination number": {"bar": "missed, with an error in a change of 13% (15% among films), against a bar of 10% and 69% for predicting no change", "least_change_taken_as_resolved": "17%"}}, "failed": {"refractive index": "an error in a change of 76%, against a bar of 3.5% and 18% for predicting no change"}}, "atoms_in_the_cell": {"H": 76, "Si": 76}, "density_g_per_cm3": 1.691, "youngs_modulus_gpa": 38.185, "mean_coordination": 3.974, "mean_bond_length_angstrom": 2.345, "formation_energy_ev_per_atom": 0.144, "pressure_gpa": 0.686, "static_dielectric_constant": 7.614, "refractive_index": 2.765, "bulk_modulus_gpa": 31.048, "shear_modulus_gpa": 14.743, "electronic_dielectric_constant": 6.435, "hse06_gap_between_levels_at_gamma_ev": 2.32, "failures": [], "structure_from_the_learned_potential": {"cubic_cell_side_angstrom": 12.949, "positions_angstrom": {"H": [[1.201, 2.094, 3.455], [5.01, 0.986, 12.111], [5.034, 6.645, 2.37], [3.251, 5.284, 6.454], [4.695, 11.948, 4.244], [4.511, 8.902, 11.564], [3.306, 8.173, 2.872], [5.465, 7.605, 6.165], [7.54, 9.087, 6.832], [11.116, 10.356, 1.01], [10.067, 12.556, 11.745], [9.159, 2.71, 3.941], [0.066, 6.217, 1.163], [6.822, 2.571, 2.936], [9.388, 9.191, 4.546], [5.04, 1.962, 7.514], [12.455, 5.424, 3.487], [12.491, 2.005, 4.044], [9.735, 5.423, 3.309], [9.182, 11.733, 0.72], [6.441, 1.259, 1.202], [7.032, 8.02, 11.834], [7.463, 2.354, 12.062], [2.23, 6.866, 5.157], [7.554, 10.32, 11.561], [3.994, 10.825, 0.331], [7.026, 9.512, 9.215], [3.169, 5.721, 3.127], [5.992, 9.695, 0.229], [8.479, 6.915, 6.855], [6.705, 7.363, 8.306], [7.099, 5.15, 9.033], [12.142, 10.451, 11.731], [9.611, 7.602, 1.095], [2.126, 9.628, 8.235], [9.921, 11.113, 2.899], [8.098, 10.842, 5.951], [10.827, 3.357, 2.047], [1.681, 3.91, 3.464], [9.65, 2.95, 11.069], [2.238, 7.461, 7.461], [0.963, 5.291, 5.401], [9.922, 10.136, 11.917], [1.184, 9.668, 12.748], [11.629, 6.501, 12.428], [7.122, 8.508, 4.433], [6.263, 5.654, 5.888], [6.99, 1.704, 5.099], [5.492, 11.06, 9.854], [7.089, 12.021, 0.677], [9.072, 11.323, 10.025], [1.321, 11.775, 11.842], [5.634, 11.643, 11.857], [6.872, 4.363, 1.721], [8.977, 2.529, 0.756], [10.127, 1.059, 2.231], [11.328, 12.316, 6.438], [11.654, 10.931, 3.972], [6.396, 0.377, 10.326], [0.734, 7.471, 3.647], [11.792, 7.949, 2.268], [2.471, 8.012, 12.722], [3.43, 3.674, 4.773], [9.551, 0.945, 5.487], [9.328, 12.759, 7.686], [8.591, 12.85, 3.54], [10.12, 4.602, 12.623], [7.384, 12.146, 8.821], [12.745, 11.572, 0.667], [5.589, 8.975, 2.664], [4.556, 2.148, 1.733], [8.528, 6.331, 12.684], [1.14, 8.396, 1.527], [12.034, 8.506, 0.113], [12.543, 0.174, 2.453], [7.48, 10.787, 3.259]], "Si": [[4.218, 4.175, 9.45], [2.005, 2.563, 7.861], [5.111, 6.697, 0.886], [7.245, 12.223, 3.614], [2.359, 1.209, 3.26], [12.886, 9.222, 12.098], [2.103, 9.494, 9.722], [10.313, 2.189, 1.288], [8.684, 3.694, 6.883], [4.02, 11.959, 1.296], [5.24, 12.851, 11.115], [2.499, 4.587, 2.449], [0.204, 8.083, 10.018], [9.826, 6.204, 9.927], [2.407, 8.002, 6.087], [1.482, 5.985, 9.33], [1.474, 11.657, 10.371], [2.603, 2.349, 12.387], [9.406, 8.433, 9.446], [3.496, 12.256, 7.425], [11.829, 8.511, 6.77], [1.176, 5.321, 0.737], [9.913, 2.146, 9.841], [12.452, 12.721, 7.33], [9.122, 6.093, 4.496], [2.988, 2.206, 10.022], [11.871, 6.263, 10.979], [4.357, 9.023, 3.478], [6.351, 2.798, 4.316], [5.919, 4.571, 0.59], [4.028, 2.324, 4.592], [0.196, 8.419, 2.651], [7.863, 0.082, 7.732], [3.379, 12.868, 9.706], [6.973, 11.83, 5.924], [6.198, 12.798, 1.574], [5.139, 10.673, 6.854], [11.629, 3.363, 8.81], [1.697, 12.088, 4.203], [7.13, 3.768, 11.754], [10.292, 5.059, 7.919], [4.006, 3.349, 1.062], [12.017, 2.818, 5.189], [3.671, 11.201, 3.456], [6.64, 8.366, 0.276], [5.604, 9.866, 8.99], [2.98, 6.614, 12.76], [11.98, 1.604, 12.699], [11.508, 9.375, 8.876], [3.818, 1.509, 6.767], [9.757, 10.63, 1.516], [1.422, 11.715, 6.491], [2.36, 0.592, 0.992], [8.857, 10.146, 10.892], [10.97, 6.392, 6.086], [0.095, 10.441, 3.789], [12.526, 5.078, 4.926], [7.316, 4.75, 5.346], [8.971, 5.177, 11.87], [0.563, 3.425, 12.402], [4.569, 8.711, 5.738], [0.114, 0.011, 1.069], [9.76, 2.402, 5.267], [3.489, 6.18, 10.527], [2.718, 4.747, 7.731], [0.105, 4.385, 10.353], [4.144, 8.456, 10.19], [11.012, 0.364, 10.88], [12.773, 2.068, 7.252], [8.465, 8.229, 3.879], [7.921, 7.981, 7.723], [12.217, 11.78, 9.44], [0.715, 9.564, 5.87], [8.608, 8.587, 1.578], [7.919, 2.274, 8.527], [6.507, 3.876, 9.537]]}}, "structure_relaxed_by_dft": {"cubic_cell_side_angstrom": 12.949, "positions_angstrom": {"H": [[1.22, 1.984, 3.856], [4.875, 0.486, 12.218], [4.753, 6.617, 2.067], [3.318, 4.964, 6.277], [4.603, 11.881, 4.176], [4.565, 8.753, 11.472], [3.355, 8.068, 2.825], [5.869, 7.71, 5.92], [7.75, 9.824, 7.177], [10.927, 10.453, 1.528], [10.146, 12.545, 11.901], [9.115, 2.723, 3.954], [12.92, 6.167, 1.103], [6.76, 2.721, 2.933], [9.961, 8.958, 3.999], [4.993, 1.912, 7.576], [12.359, 5.218, 3.491], [12.354, 1.77, 4.108], [9.798, 5.284, 3.532], [9.09, 11.854, 0.851], [6.294, 1.349, 1.018], [6.997, 8.036, 11.696], [7.439, 2.389, 11.934], [2.445, 6.724, 5.284], [7.623, 10.306, 11.656], [3.872, 10.975, 0.161], [6.517, 8.084, 8.322], [3.061, 5.588, 3.181], [5.854, 9.69, 0.087], [9.901, 9.124, 6.383], [8.164, 7.483, 6.801], [7.009, 5.231, 8.945], [11.983, 10.851, 12.302], [9.578, 7.857, 0.806], [1.776, 9.493, 8.464], [9.418, 11.158, 3.149], [8.149, 11.154, 5.661], [10.854, 3.321, 2.092], [1.596, 3.668, 3.196], [9.606, 2.92, 11.116], [2.888, 7.507, 7.515], [1.017, 5.058, 5.298], [9.988, 10.169, 11.956], [0.966, 10.035, 0.507], [11.542, 6.338, 12.447], [7.635, 8.887, 4.498], [6.248, 5.693, 6.041], [7.006, 1.808, 5.108], [6.603, 10.072, 9.657], [6.872, 12.03, 0.7], [9.056, 11.427, 10.1], [1.42, 11.856, 11.97], [5.792, 11.309, 11.482], [6.809, 4.56, 1.679], [8.926, 2.817, 0.714], [9.976, 1.073, 1.965], [11.347, 12.092, 6.552], [11.582, 10.611, 4.299], [6.405, 0.478, 10.435], [0.73, 7.182, 3.873], [11.753, 7.61, 2.515], [2.337, 8.102, 12.692], [3.291, 3.536, 4.722], [9.408, 0.908, 5.502], [9.211, 12.801, 7.754], [8.319, 0.061, 3.469], [10.084, 4.595, 12.489], [7.207, 12.17, 8.841], [12.305, 11.926, 1.105], [5.623, 8.957, 2.407], [4.467, 2.184, 1.832], [8.521, 6.372, 12.672], [1.092, 8.152, 1.749], [11.809, 8.818, 0.652], [12.485, 0.827, 2.551], [7.057, 10.942, 3.268]], "Si": [[4.079, 4.207, 9.409], [1.951, 2.425, 7.855], [4.948, 6.666, 0.593], [6.961, 12.41, 3.579], [2.285, 1.076, 3.391], [12.69, 9.62, 12.726], [1.999, 9.42, 9.94], [10.24, 2.312, 1.183], [8.621, 3.672, 6.917], [3.856, 12.007, 1.241], [5.307, 12.633, 11.041], [2.433, 4.532, 2.343], [0.112, 8.383, 10.828], [9.85, 6.278, 9.883], [2.76, 7.932, 6.086], [1.244, 6.058, 8.72], [1.54, 11.649, 10.497], [2.585, 2.336, 12.351], [9.493, 8.545, 9.451], [3.555, 12.131, 7.428], [12.574, 7.842, 7.496], [1.121, 5.348, 0.653], [9.813, 2.093, 9.897], [12.492, 12.574, 7.386], [9.179, 6.107, 4.62], [3.002, 2.124, 10.001], [11.903, 6.351, 11.002], [4.432, 8.977, 3.291], [6.307, 2.876, 4.337], [5.872, 4.572, 0.511], [4.009, 2.234, 4.615], [0.148, 8.126, 2.885], [7.736, 0.119, 7.781], [3.448, 12.768, 9.681], [6.921, 11.983, 5.882], [5.996, 12.931, 1.511], [5.24, 10.604, 6.807], [11.542, 3.267, 8.829], [1.63, 11.862, 4.232], [7.105, 3.817, 11.683], [10.249, 4.983, 7.94], [3.986, 3.332, 1.021], [11.946, 2.659, 5.221], [3.614, 11.101, 3.362], [6.515, 8.36, 0.124], [5.749, 9.301, 8.715], [2.777, 6.681, 12.532], [11.938, 1.793, 12.587], [11.697, 9.337, 9.231], [3.81, 1.41, 6.79], [9.493, 10.735, 1.736], [1.481, 11.552, 6.554], [2.216, 0.664, 1.051], [8.908, 10.208, 10.937], [11.117, 6.27, 6.21], [0.022, 10.127, 4.065], [12.533, 4.886, 4.93], [7.28, 4.818, 5.421], [8.938, 5.247, 11.797], [0.604, 3.531, 12.203], [4.841, 8.706, 5.517], [12.883, 0.331, 1.202], [9.669, 2.361, 5.29], [3.118, 6.273, 10.235], [2.67, 4.589, 7.557], [0.068, 4.513, 10.139], [4.076, 8.431, 10.102], [10.988, 0.34, 10.922], [12.712, 1.932, 7.28], [8.706, 8.2, 3.725], [8.764, 8.761, 7.277], [12.288, 11.753, 9.548], [0.897, 9.322, 6.118], [8.474, 8.63, 1.447], [7.805, 2.301, 8.58], [6.389, 3.98, 9.495]]}}, "run_times": ["melt and quenches on learned NEPs in LAMMPS, and an anneal on PET-MAD-S 1.6, 6 runs (152 atoms): 5,994 to 6,077 s each on 4 vCPUs (AMD EPYC).", "r²SCAN+rVV10 relaxation in VASP, 6 runs (152 atoms): 494 to 1,990 s each on 16 vCPUs (AMD EPYC).", "r²SCAN response to a field in VASP, 4 runs (152 atoms): 838 to 1,658 s each on 16 vCPUs (AMD EPYC).", "r²SCAN+rVV10 force constants in VASP, 4 runs (152 atoms): 364 to 670 s each on 16 vCPUs (AMD EPYC, Intel Xeon).", "r²SCAN+rVV10 elastic constants in VASP, 6 runs (152 atoms): 925 to 1,185 s each on 16 vCPUs (AMD EPYC).", "HSE06 levels in VASP, 4 runs (152 atoms): 97 to 198 s each on 16 vCPUs (AMD EPYC).", "r²SCAN optical spectrum in VASP, 4 runs (152 atoms): 312 to 417 s each on 16 vCPUs (AMD EPYC)."]}